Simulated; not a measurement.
{"formula": "RuC4O4", "space_group": "Ibam", "property": "lattice thermal conductivity", "of": {"temperature_K": 300}, "method": {"name": "the phonons' Boltzmann equation by relaxation times, with three-phonon and isotope scattering, and wave-like tunnelling between branches, on forces from r²SCAN+rVV10", "program": "The DFT code and phono3py 4.13, with our own scripts for the force constants", "known_error": "In our tests near 300 K, some in PBEsol, crystals that were too anharmonic for this method or had imaginary modes came out at 0.3 to 4 times the measured value."}, "notes": ["The crystal is taken as perfectly ordered, and any mixing of its elements on one kind of site, as in a solid solution, would usually lower the conductivity, and greatly if their masses differ widely.", "An element's sites are numbered in the order in which the structure lists them.", "Wavevectors q are in the reciprocal axes of the conventional cell. After ≡ comes the shortest equivalent one.", "The remaining notes are on the crystal's structure and ground state.", "The gap in r²SCAN+rVV10 is typically 20 to 30% too narrow, by our tests."], "caution": "Some of these results are doubtful; see the notes after them.", "structure": {"cell": {"a": 6.768, "b": 13.975, "c": 5.726}, "sites": [["Ru", "4c", 0, 0, 0], ["C", "8j", 0.1211, 0.1257, 0], ["C", "8j", 0.2578, 0.9403, 0], ["O", "8j", 0.0904, 0.4045, 0], ["O", "8j", 0.1923, 0.1998, 0]], "relaxed_in": "r²SCAN+rVV10", "starting_structure": "a calculated one from the Materials Project"}, "values": {"conductivity_W_per_m_K": null}, "ground_state": {"method": "r²SCAN+rVV10", "program": "dft", "energy_above_hull_meV_per_atom": 230, "magnetic_order": "none"}, "notes_on_the_results": {"notes": ["The conductivity isn't settled, since the fitted force constants give imaginary phonons, among them one of 15i cm⁻¹ at the zone-boundary point q = (0, 0, 1) ≡ (0, 1, 0) (in the Brillouin zone of Ibam), moving the atoms mostly along a, with 49% of its kinetic energy on Ru, 29% on O (15% on O2 and 14% on O1) and 23% on C (12% on C1 and 11% on C2), so the crystal may be unstable at 0 K in this method, though the error from the fit or the k-points can be as large in a soft mode.", "With the imaginary modes simply left out, phono3py gives 1.5 W/(m K) at 300 K, as a mean over directions, with principal values from 0.64 to 2.9. That is by relaxation times and tunnelling, and without four-phonon scattering. It may be far off, and counts as no value. In our test in DFT, five real crystals with modes of up to 110i cm⁻¹ came out at 0.3 to 1.9 times their measured conductivities.", "Its harmonic spectrum, by frozen waves, leaves it unsettled whether any mode is imaginary. The lowest came out at 11i cm⁻¹ at the zone-boundary point q = (0, 0, 1) ≡ (0, 1, 0)."]}, "run_times": {"this_property": ["Drawing of randomly displaced supercells: 2 s on 4 vCPUs (Intel Xeon).", "r²SCAN+rVV10 single point, 80 runs: from 7 s (54 atoms, 6 k-points) to 29 s (90 atoms, 9 k-points) on 16 vCPUs (AMD EPYC), summing to 18 min.", "r²SCAN+rVV10 single point, 2 runs (54 atoms, 3 k-points): 20 to 21 s each on 4 vCPUs (AMD EPYC).", "r²SCAN DFPT permittivity and Born charges with their ground state (18 atoms, 72 k-points, further k-points of its own for the field's response): 13 s on 16 vCPUs (AMD EPYC).", "phono3py, harmonic phonons, after a fit of force constants to given forces (18 atoms, 378 q-points): 83 s on 16 vCPUs (AMD EPYC).", "phono3py, phonon Boltzmann transport by relaxation times with three-phonon scattering, after a fit of force constants to given forces (18 atoms, 378 q-points): 2.8 min on 16 vCPUs (AMD EPYC).", "Together these used 6.2 vCPU-hours."]}}